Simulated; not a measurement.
{"formula": "CsCr5Se8", "space_group": "C2/m", "property": "magnetocrystalline anisotropy and orbital moments", "method": {"name": "r²SCAN with spin–orbit coupling, in the projected form, by second variation, without the spins' canting", "program": "dft", "known_error": "On insulators with first-row d³ or high-spin d⁵ ions in our tests, it missed the measured anisotropy by up to 0.35 meV per magnetic atom. On eight of those in the DFT code, second variation missed by up to 0.13 meV, which was half of that crystal's measured value, and gave the wrong sign for one with a tiny anisotropy. r²SCAN has no unique form for spins that can tilt. On 60 random magnets with small cells, in the DFT code but with older PAW data and coarser k-meshes, the spin–orbit part in its multicollinear form, which we trust less, differed from the projected form's by a median of 21%, and had the other sign for 6."}, "notes": ["These values belong to the calculated collinear order, which may well not be the real one, and another order would have others.", "The anisotropy is for 0 K, and includes the dipolar energy. We haven't tested the orbital moments against measurements.", "An element's sites are numbered as they come in the structure.", "The remaining notes are on the crystal's structure and ground state.", "r²SCAN can choose the wrong magnetic order, or give one to a crystal that really has none."], "caution": "Some of these results are doubtful; see the notes after them.", "structure": {"cell": {"a": 19.04, "b": 3.693, "c": 9.236, "beta": 104.82}, "sites": [["Cs", "2a", 0, 0, 0], ["Cr", "2d", 0, 0.5, 0.5], ["Cr", "4i", 0.1596, 0, 0.4812], ["Cr", "4i", 0.2049, 0, 0.8342], ["Se", "4i", 0.0758, 0, 0.6515], ["Se", "4i", 0.2608, 0, 0.3422], ["Se", "4i", 0.3279, 0, 0.0123], ["Se", "4i", 0.4122, 0, 0.6656]], "relaxed_in": "r²SCAN", "starting_structure": "a calculated one from the Materials Project"}, "values": {"anisotropy_constant_MJ_per_m3": 0.047, "anisotropy_energy_meV_per_magnetic_atom": 0.018, "easy_axis": "[0.92 0 1]", "hard_axis": "b", "direction_is_clear_of_the_known_error": false, "spin_magnetisation_T": 0.56, "orbital_moments_μB": {"spins along [0.92 0 1]": {"Cr1": 0.003, "Cr2": 0.002, "Se1": 0.007, "Se2": 0.003, "Se3": 0.009, "Se4": 0.008}, "spins along [−0.15 0 1]": {"Cr1": -0.002, "Cr2": 0.002, "Se1": 0.005, "Se2": 0.004, "Se3": 0.008, "Se4": 0.008}}}, "ground_state": {"method": "r²SCAN", "program": "dft", "energy_above_hull_meV_per_atom": 0, "magnetic_order": "ferromagnetic", "kind_of_order_is_decided_in_this_method": false}, "notes_on_the_results": {"notes": ["Spin–orbit coupling is added to the collinear state by second variation. In r²SCAN the spin moments within atomic spheres are Cr1 2.92, Cr2 2.92, Cr3 2.95, Se1 −0.11, Se2 −0.09, Se3 −0.15, Se4 −0.11 μB. Without spin–orbit coupling, and on a rough k-mesh, the gap is about 0.6 eV.", "The easiest direction comes out as [0.92 0 1]. Spins along [−0.15 0 1] cost 0.0182 meV per magnetic atom more, and along b, the hardest, 0.0220. The barrier between the first two is K = 0.047 MJ/m³. K is less than semilocal functionals usually miss by in an insulator, so which direction is easier isn't settled.", "In meV per magnetic atom, the energy along [−0.15 0 1] less that along [0.92 0 1] is made of +0.0159 from spin–orbit coupling in second variation and +0.0024 from the dipolar fields between the atoms (without a sample's shape). Half the change in each element's spin–orbit energy is Cs −0.0002, Cr −0.0087, Se +0.0239. That splits what two elements cause together equally between them, and would add up to the first part if second order were exact.", "Orbital moments are means over a site's atoms, projected on orthogonalised (Löwdin) atomic orbitals, in second variation, and positive where parallel to the atom's spin.", "The anisotropy field 2|K|/M would be 0.210 T and the hardness 0.43, but no field, magnetic hardness or energy product is given as a value, since K's sign isn't settled.", "The dipolar part is summed over the spin density of the run without spin–orbit coupling. It leaves out each atom's field on itself, taking an atom to be all the points that lie nearest to it. With touching spheres as the atoms, it would be +0.0021 meV per magnetic atom, in place of +0.0024.", "In its projected form, r²SCAN sees the spin density only along the direction that is being tested, so a tilt of the spins away from that direction has no exchange field. Symmetry lets the spins cant when they lie along some of these directions. The projected form leaves out the energy of that canting, which can exceed the whole anisotropy, and reverse its sign. Second variation in the multicollinear form, which includes canting but can also give an ion a false anisotropy, above all one of spin ½, would make the whole energy along [−0.15 0 1] less that along [0.92 0 1] +0.0127 meV per magnetic atom, in place of +0.0182.", "The finest k-mesh has 480 points, with a smearing of 0.05 eV. The directions are compared by their free energies at that smearing. The PAW data and the cutoff, of 528 eV, are the defaults of the DFT code.", "The remaining notes are on the crystal's structure and ground state.", "The magnetic order is undecided, since the lowest states are too close to rank with confidence.", "The gap depends on the order: in r²SCAN and on the same k-points, another state, with opposed spins and no net moment, has a gap that is 0.42 eV wider.", "Without a U, the gap in r²SCAN of a compound with moments on an open d shell can be several times too narrow."]}, "run_times": {"this_property": ["r²SCAN single point (14 atoms, 60 k-points, spin-polarised): 32 s on 4 vCPUs (Intel Xeon).", "NumPy and SciPy, dipolar sum over the spin density: 13 s on 4 vCPUs (Intel Xeon).", "r²SCAN single point with force-theorem magnetic anisotropy, continued from the converged state, 3 runs (14 atoms, 60 k-points, spin-polarised): from 1.7 min to 8.1 min (480-point k-mesh for the non-self-consistent bands) on 4 vCPUs (Intel Xeon), summing to 16 min.", "Together these used 65 vCPU-minutes."]}}